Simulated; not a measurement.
{"formula": "Ba2Cu2SeSF2", "space_group": "P4mm", "property": "band gap", "method": {"name": "HSE06, without phonons or spin–orbit coupling, but for the values that name the coupling", "program": "dft", "known_error": "In our tests on 80 compounds of Cu or Ag, HSE06 missed the measured gap by 0.35 eV on average, and was usually too narrow."}, "structure": {"cell": {"a": 4.154, "c": 9.145}, "sites": [["Ba", "1a", 0, 0, 0], ["Ba", "1b", 0.5, 0.5, 0.3496], ["Cu", "2c", 0.5, 0, 0.6883], ["Se", "1a", 0, 0, 0.5295], ["S", "1b", 0.5, 0.5, 0.8239], ["F", "2c", 0.5, 0, 0.1744]], "relaxed_in": "r²SCAN", "starting_structure": "a calculated one from the Open Quantum Materials Database"}, "values": {"band_gap_eV": 2.65, "gap_type": "direct", "valence_top_at": "Γ", "conduction_bottom_at": "Γ", "least_direct_gap_eV": 2.65, "band_gap_with_spin_orbit_eV": 2.63}, "ground_state": {"method": "r²SCAN", "program": "dft", "energy_above_hull_meV_per_atom": 3, "band_gap_eV": 1.79, "magnetic_order": "none"}, "notes_on_the_results": {"notes": ["The gap with spin–orbit coupling is HSE06's, less the 0.02 eV that the coupling takes from the gap in r²SCAN on this structure."]}, "run_times": {"this_property": ["HSE06 single point (8 atoms, 64 k-points): 17 s on 16 vCPUs (AMD EPYC).", "r²SCAN+SOC single point with band energies (8 atoms, 64 k-points, with a search for the band edges over many further k-points): 27 s on 16 vCPUs (AMD EPYC).", "Together these used 12 vCPU-minutes.", "Of these, the runs added for a study of the band edges with spin–orbit coupling (methods run: r²SCAN+SOC) used 7.2 vCPU-minutes.", "A calculation may also rest on runs that weren't added for it."]}}